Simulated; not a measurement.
{"formula": "Zr6FeSe2", "space_group": "P-62m", "property": "magnetic ordering temperature, exchange couplings and magnons", "method": {"name": "r²SCAN linear response, with a classical Monte Carlo", "program": "The DFT code and UppASD 6.0.2"}, "notes": ["The spins are turned slightly, with all the electrons free to relax, and the energy is mapped on E = −Σ J e·e over pairs of unit vectors, so a positive J favours parallel spins.", "The Curie–Weiss temperature is much rougher than an ordering temperature, and can have the wrong sign where couplings compete.", "A coupling's neighbours are the number of such pairs that an atom of its first site has, on average.", "An element's sites are numbered as they come in the structure.", "The remaining notes are on the crystal's structure and ground state.", "r²SCAN can give a metal moments that are too large, or that the real one lacks, and can choose the wrong order."], "caution": "Some of these results are doubtful; see the notes after them.", "structure": {"cell": {"a": 7.505, "c": 3.596}, "sites": [["Zr", "3f", 0.4165, 0, 0], ["Zr", "3g", 0.7537, 0, 0.5], ["Fe", "1a", 0, 0, 0], ["Se", "2d", "1/3", "2/3", 0.5]], "relaxed_in": "r²SCAN", "starting_structure": "a calculated one from the Alexandria database"}, "values": {"curie_temperature_K": 119, "mean_field_temperature_K": 322, "curie_weiss_temperature_K": 322, "model_keeps_the_order": true, "magnon_bandwidth_meV": 284, "mean_spins_with_what_they_induce_μB": {"Fe": 1.18}, "chief_couplings": [{"pair": "Fe–Fe", "distance_Å": 3.6, "neighbours": 2, "J_meV": 41.1}, {"pair": "Fe–Fe", "distance_Å": 7.51, "neighbours": 2, "J_meV": 1.0}, {"pair": "Fe–Fe", "distance_Å": 7.51, "neighbours": 4, "J_meV": -0.6}, {"pair": "Fe–Fe", "distance_Å": 10.79, "neighbours": 2, "J_meV": -2.3}]}, "ground_state": {"method": "r²SCAN", "program": "dft", "energy_above_hull_meV_per_atom": 40, "magnetic_order": "ferromagnetic"}, "notes_on_the_results": {"notes": ["In this calculation it is a metal. The moment on Zr2 (0.19 μB) counts as induced, and not as a spin. Induced moments are by Hirshfeld's partitioning.", "All of one atom's couplings add up to: Fe +83.1 meV. The model fades them out between 12 and 24 Å, and each sum is of the faded ones, though the chief couplings are given whole.", "In the model this order is stable against every small turn, so no spiral, canting or other order lies lower.", "Moments this small change their size as they turn, which the model leaves out, so the temperatures may be wrong by a factor of two or more.", "The magnons are from linear spin-wave theory without anisotropy, and the stiffness D of ħω = Dq² is 469 meV Å², the geometric mean of three principal values that run from 410 to 520. That is an exchange stiffness A of 1.3 pJ/m. But the long waves depend too much on distant couplings for that to be given as a value. The higher magnons would be broadened by the electrons' spin flips. The model holds these small moments at a fixed size, so its magnons may be far off.", "The response is on a k-mesh of 256 points, with a smearing of 0.1 eV.", "A metal's distant couplings converge slowly. In our test on 142 metals of up to 16 atoms, by the force theorem, a k-mesh 1.5 times as fine, with the couplings faded out by 36 Å, changed the mean-field temperature by a median 1%. It changed those stiffnesses and magnon speeds that we would give as values by a median 3%, and one in ten by over 14%, and it reversed the order's stability against small turns in 9 of the metals.", "The remaining notes are on the crystal's structure and ground state.", "Another structure of this formula, one from the Materials Project in space group Pnnm, lies 29 meV per atom below the crystal.", "A distortion to a lower symmetry shifts atoms by up to 0.04 Å, which is averaged out in the structure that is given."]}, "run_times": {"this_property": ["r²SCAN single point (18 atoms, 48 k-points, spin-polarised, light settings): 22 s on 4 vCPUs (AMD EPYC).", "r²SCAN single point with exchange couplings (18 atoms, 256 k-points, spin-polarised): 12 min on 16 vCPUs (Intel Xeon).", "UppASD, classical Heisenberg Monte Carlo temperature scan with the model's ground state and spin waves (2 spins and 336 couplings per cell, supercells of some thousands of spins): 2.8 min on 2 vCPUs (Intel Xeon).", "Together these used 3.2 vCPU-hours."]}}